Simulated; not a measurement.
{"formula": "ScAsS3", "space_group": "Pnma", "property": "self-trapping of a carrier as a small polaron", "of": {"carrier": "hole"}, "method": {"name": "r²SCAN+rVV10 supercell at one k-point, searched from several distortions in PBEsol, with the carrier's self-interaction avoided by taking its energy from an orbital of the distorted, neutral cell and its forces from a run with a twentieth of it", "program": "VASP 6.6.1, with our DFT code for the permittivities", "known_error": "In 34 cases in oxides and halides, of which only three were free holes, it agreed with measurement on whether a carrier traps itself."}, "notes": ["A starting distortion around a single atom was calculated for S and As, and for no other element.", "Only a few of the crystal's bonds and sites were distorted, so a trap elsewhere isn't ruled out."], "caution": "The crystal's structure or ground state is in some doubt; see the notes after the results.", "values": {"trapping_energy_eV": 0.0}, "structure": {"cell": {"a": 9.532, "b": 3.614, "c": 12.889}, "sites": [["Sc", "4c", 0.1503, 0.25, 0.0364], ["As", "4c", 0.0607, 0.25, 0.639], ["S", "4c", 0.1624, 0.25, 0.478], ["S", "4c", 0.304, 0.25, 0.2062], ["S", "4c", 0.4926, 0.25, 0.6183]], "relaxed_in": "r²SCAN+rVV10", "starting_structure": "a calculated one from the Alexandria database"}, "ground_state": {"method": "r²SCAN+rVV10", "program": "our DFT code", "energy_above_hull_meV_per_atom": 48, "magnetic_order": "none"}, "notes_on_the_results": {"notes": ["The supercell has 60 atoms, and its images lie 9.5 Å apart. In that cell, at one mean-value k-point, away from Γ, VASP relaxed six starting distortions with PBEsol, in which none bound the hole, and then the likeliest of them with r²SCAN+rVV10. In r²SCAN+rVV10, at that k-point, the undistorted cell's highest filled orbital is 80% on S, 14% on As and 6% on Sc, counting only what lies within spheres about the atoms.", "No self-trapped hole was found. From the likeliest starting structure it spread too far to count as localised in both functionals, even when the forces that it exerts on the atoms were artificially increased. So the trapping energy is given as 0. A large polaron, wider than the cell, isn't ruled out.", "The remaining notes are on the crystal's structure and ground state.", "At its size, the gap in r²SCAN+rVV10 is typically 20 to 40% too narrow, by our tests, and can be under half the real one."]}, "run_times": {"this_property": ["Our DFT code, r²SCAN single point, 2 runs (20 atoms): 14 s (20 k-points) and 29 s (84 k-points) on 4 vCPUs (AMD EPYC).", "Our DFT code, r²SCAN single point with band energies (20 atoms, 20 k-points, bands at 66 k-points): 11 s on 16 vCPUs (AMD EPYC).", "Our DFT code, r²SCAN single point with band energies, 4 runs (20 atoms, 20 k-points): from 13 s (bands at 5 k-points) to 19 s (bands at 14 k-points) on 4 vCPUs (AMD EPYC), summing to 66 s.", "Our DFT code, r²SCAN DFPT Γ-point phonons, permittivity and Born charges with their ground state (20 atoms, 60 k-points, further k-points of its own for the field's response): 2.6 min on 16 vCPUs (AMD EPYC).", "pydefect, finite-size charge corrections, 2 runs: 3 s each on 4 vCPUs."]}}